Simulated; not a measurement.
{"formula": "Hf3ZrO8", "space_group": "P1", "property": "barrier to an ion's migration", "of": {"ion": "O", "charge": -2, "mechanism": "vacancy", "path": "the easiest"}, "method": {"name": "r²SCAN in a supercell, on paths from nudged elastic bands in the learned potential PET-MAD", "program": "The DFT code, with UPET 0.3.1 and ASE 3.30 for the paths", "known_error": "For doubly charged ions in crystals without moments we have compared only four barriers with measurements, which plain r²SCAN missed by 0.1 to 0.3 eV, three of them too low."}, "notes": ["The barrier is the least energy, above the lowest form of one isolated vacancy, at which the hops that were found join into an endless path. The energy to make the vacancy, its binding to other defects, and zero-point motion are left out.", "The supercell has 48 atoms and repeats every 8.9 Å, with the crystal's lattice held. The vacancy is made by removing O²⁻, against a uniform background charge, so no polaron goes with it.", "The potential's own values come from structures that the learned potential PET-MAD relaxed and DFT didn't. The potential was trained on r²SCAN, and has no notion of charge.", "Within one search, any second potential only recalculates the energies, with no atom moved, and its figures aren't given here.", "An element's sites are numbered in the order in which the structure lists them.", "Fixed settings of the search for hops, unless a run says otherwise: BFGS relaxes the defect's forms to 0.015 eV/Å or for 150 steps, whichever comes first. A band starts with 5 to 9 images between its ends, and has springs of 1 eV/Å² and the improved tangent. FIRE moves it to 0.3 eV/Å or for 25 steps, and then, with its top image climbing and looser limits for the others, to 0.04 eV/Å or for 80 steps. A band that passes a resting place is split there. A top image that hasn't settled is then moved on its own, by BFGS. A hop is given up if its ends relax to other places, if over 0.12 eV/Å is left on its top image, or if an atom jumps over 2.2 Å between images. In a larger cell BFGS relaxes each form and saddle to 0.01 eV/Å or for 110 steps, with a saddle kept from moving along its band. Any band still running 120 minutes into the search is stopped, and so is any relaxation at 180 minutes.", "Fixed settings of DFT's correction of a hop: it takes up to 10 quasi-Newton steps, which start from the potential's force constants and move no atom over 0.2 Å. They end once the next is predicted to change the energy by under 0.02 eV, or 0.06 after the last that is allowed, and that change is added. A saddle whose first forces reach 0.15 eV/Å (rms) is also tested by a step off it, if any step is left.", "The values leave out spin–orbit coupling.", "The remaining notes are on the crystal's structure and ground state.", "The gap in r²SCAN is typically 20 to 30% too narrow, by our tests."], "caution": "Some of these results are doubtful; see the notes after them.", "structure": {"cell": {"a": 5.041, "b": 5.069, "c": 5.256, "alpha": 90.09, "beta": 90.01, "gamma": 90.15}, "sites": [["Hf", "1a", 0, 0, 0], ["Hf", "1a", 0, 0.5007, 0.4353], ["Hf", "1a", 0.5346, 0.5004, 0.9356], ["Zr", "1a", 0.5329, 0.0008, 0.4989], ["O", "1a", 0.1954, 0.1417, 0.3358], ["O", "1a", 0.2008, 0.6429, 0.1035], ["O", "1a", 0.3369, 0.1406, 0.8374], ["O", "1a", 0.3373, 0.6371, 0.6027], ["O", "1a", 0.7301, 0.2514, 0.1981], ["O", "1a", 0.7312, 0.7498, 0.2353], ["O", "1a", 0.8069, 0.2504, 0.7001], ["O", "1a", 0.8076, 0.7491, 0.7367]], "relaxed_in": "r²SCAN", "starting_structure": "an ordered model of a disordered alloy, made by putting other elements into a structure from the Materials Project or the Crystallography Open Database and relaxing it with the learned potential PET-OMat"}, "values": {"barrier_eV": 0.65, "path_crosses_the_crystal": "along b", "hops_calculated_in_DFT": [{"between": "O2 and O1", "length_Å": 2.81, "direction": "along [021]", "saddle_above_the_lowest_form_eV": 0.64}, {"between": "O2 and O1", "length_Å": 2.82, "direction": "along [0 2 −1]", "saddle_above_the_lowest_form_eV": 0.65}, {"between": "O4 and O3", "length_Å": 2.8, "direction": "along [0 2 −1]", "saddle_above_the_lowest_form_eV": 0.66}, {"between": "O1 and O5", "length_Å": 2.52, "saddle_above_the_lowest_form_eV": 0.67}, {"between": "O4 and O3", "length_Å": 2.83, "direction": "along [021]", "saddle_above_the_lowest_form_eV": 0.71}, {"between": "O2 and O6", "length_Å": 2.53, "saddle_above_the_lowest_form_eV": 0.73}, {"between": "O1 and O3", "length_Å": 2.72, "direction": "in the ac plane", "saddle_above_the_lowest_form_eV": 0.74}, {"between": "O3 and O7", "length_Å": 2.54, "saddle_above_the_lowest_form_eV": 0.74}, {"between": "O4 and O8", "length_Å": 2.54, "saddle_above_the_lowest_form_eV": 0.78}, {"between": "O2 and O4", "length_Å": 2.71, "saddle_above_the_lowest_form_eV": 0.78}, {"between": "O2 and O4", "length_Å": 2.72, "saddle_above_the_lowest_form_eV": 0.79}, {"between": "O1 and O3", "length_Å": 2.73, "direction": "in the ac plane", "saddle_above_the_lowest_form_eV": 0.82}, {"between": "O7 and O8", "length_Å": 2.53, "direction": "in the bc plane", "saddle_above_the_lowest_form_eV": 0.89}, {"between": "O4 and O8", "length_Å": 2.82, "saddle_above_the_lowest_form_eV": 0.91}, {"between": "O7 and O8", "length_Å": 2.55, "direction": "in the bc plane", "saddle_above_the_lowest_form_eV": 0.94}, {"between": "O3 and O7", "length_Å": 2.82, "saddle_above_the_lowest_form_eV": 0.94}, {"between": "O1 and O5", "length_Å": 2.84, "saddle_above_the_lowest_form_eV": 0.94}, {"between": "O2 and O6", "length_Å": 2.81, "saddle_above_the_lowest_form_eV": 0.98}], "energy_above_the_lowest_form_eV": {"O2": 0.0, "O1": 0.03, "O4": 0.08, "O3": 0.1, "O7": 0.18, "O5": 0.25, "O8": 0.28, "O6": 0.28}, "neighbours_of_the_moving_ion": {"at_the_limiting_saddle": "2 Hf at 2.01 Å and 7 O at 2.55 to 2.98 Å", "nearest_other_atom_there": "Hf at 2.72 Å", "nearest_Hf_there_had_they_not_moved": "1.85 to 2.00 Å", "nearest_Hf_when_it_is_on_its_lattice_site": "2 at 2.14 Å"}, "by_the_learned_potential_alone": {"barrier_without_size_correction_eV": null, "energies_along_the_limiting_hop_without_size_correction_eV": [0.0, 0.1, 0.33, 0.58, 0.78, 0.47, 0.08], "limiting_hop_bows_by_Å": 0.3}}, "ground_state": {"method": "r²SCAN", "program": "dft", "energy_above_hull_meV_per_atom": 20, "magnetic_order": "none"}, "notes_on_the_results": {"notes": ["As the potential relaxes it in this supercell, without DFT, the vacancy is lowest at O2. It is 0.08 eV higher at O1, 0.11 eV higher at O3, 0.12 eV higher at O4 and 0.26 eV higher at O7.", "The barrier isn't corrected for the strain between the defect and its periodic copies, which is often worth 0.1 eV. The potential's correction, from a cell of 288 atoms (14.6 Å), wasn't applied, since the potential is too far from r²SCAN here. By a sum over point charges, the charge's interaction with its copies makes the barrier too high by about 0.7 eV divided by the static permittivity, which wasn't calculated.", "On the potential's vacancy and saddle, r²SCAN found forces of 0.14 eV/Å (rms). Relaxing them in r²SCAN moved atoms by up to 0.12 Å. That took 1 step for the vacancy and 1 step for the saddle.", "Joining hops into one network in all three directions takes 0.91 eV, by a calculation that rests partly on structures which only the potential relaxed.", "The potential's own barrier has no value, since the vacancy's forms shift against each other by 0.22 eV between supercells of 48 and 288 atoms. Taken as they stand, its energies give 0.78 eV in this supercell.", "The search follows a limited number of forms and hops, and can miss a lower path. Of 62 candidate hops, 30 were followed to a saddle."]}, "run_times": {"this_property": ["The learned potential PET-MAD, relaxations and nudged elastic bands for a vacancy's hops (47 atoms, at least 30 paths, minima and saddles relaxed again with 287 atoms): 53 min on 16 vCPUs (AMD EPYC).", "The learned potential PET-MAD, finite-difference Hessian to precondition DFT's steps, 26 runs (47 atoms): 38 to 69 s each on 4 vCPUs (AMD EPYC), summing to 20 min.", "r²SCAN single point, 60 runs (47 atoms, 1 k-point, charged cell): 10 to 15 s each on 4 vCPUs, summing to 13 min.", "Together these used 16 vCPU-hours."]}}